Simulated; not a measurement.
{"series": "A molecule breaks one of a surface atom's bonds (the etchant: HF; the surface: Ge(111), with one H on each top Ge atom; the site: 1; the bond: to *Ge (a back bond); the atom's end groups: (OH)₃; the atom's bonds to the solid: 1; the added atom: Si)", "what_changes": "the proton's relay", "about": "These values are gathered from the members' own records, and the series may have further members that aren't given here. A pair of members is compared in the methods that have both. The methods disagree on it if two put it in opposite orders, each by more than any stated margin, and it's otherwise too close to tell if one is within that margin. Signs are counted likewise. A percentage is null where the mean size is within the margin. Agreement between methods doesn't show that they're right.", "quantities": [{"quantity": "the barrier from the lowest earlier minimum on the surface to the saddle, in eV"}, {"quantity": "the largest rise on the whole way from the reactants to the products, any desorption included, in eV"}, {"quantity": "the saddle's energy from the gas, in eV"}, {"quantity": "the adsorption energy, in eV", "methods_and_checks": ["Plane-wave PAW DFT on slabs in VASP 6.6.1, with no zero-point terms. A learned potential proposed the structures, r²SCAN+rVV10 converged them, and any other method is a single point on those. Where 17 saddles from the same search were set against experiments, mostly for small molecules on silicon and metals, r²SCAN+rVV10's energy from the gas was off by 0.38 eV on average (70% of their mean size), and too low in 16. Against seven measured activation energies of eliminations from silanes, halodisilanes and germanes in the gas, r²SCAN+rVV10 with zero-point terms was off by 0.18 eV on average (8%), and missed our mark on the changes between like reactions (0.28 eV off, or about 100% of their mean size). On those molecules ωB97M-V (7%) and CCSD(T) (5%) met our marks. The highest step of one atom's removal didn't predict the measured activation energies of eight whole etches of Si and SiO₂, and missed our mark. Three of those, all by halogens or their atoms, had a stage for which no path to a stable product was found, and the other five were off by 0.8 eV on average (about 80%). These checks, and any counts of repeated searches, are from calculations in our DFT code, another code. The quickest 26 of 28 steps that were searched afresh in both codes had the same sort of outcome, though in one a search found only a part of the path. Their r²SCAN+rVV10 barriers and other energies differed by a mean 0.018 eV (under 2%), and by at most 0.05 eV but for two reaction energies (0.13 and 0.28 eV), whose searches probably found different products. The other 2 weren't compared. RPBE has no dispersion term, so can put a state that dispersion binds, as it does a large adsorbed molecule, far too high. The methods' agreement is therefore also counted without it. A value “on a cluster” is a hybrid's on the slab, corrected to the named method on a cluster that is cut from it, and so isn't independent of that hybrid's."], "members": [{"member": "H₂O", "r²SCAN+rVV10": -1.13, "HSE06-D3(BJ)": -1.03, "rev-vdW-DF2": -1.05, "RPBE": -0.56, "ωB97M-V on a cluster": -0.95}, {"member": "none", "r²SCAN+rVV10": -0.54, "HSE06-D3(BJ)": -0.49, "rev-vdW-DF2": -0.5, "RPBE": -0.25, "ωB97M-V on a cluster": -0.48}], "agreement": {"margin": 0.03, "all methods but RPBE and ωB97M-V on a cluster": {"on_each_member's_sign": {"agree": 2, "disagree": 0}, "on_each_pair's_order": {"agree": 1, "disagree": 0}}, "all methods": {"on_each_member's_sign": {"agree": 2, "disagree": 0}, "on_each_pair's_order": {"agree": 1, "disagree": 0}}, "HSE06-D3(BJ) against r²SCAN+rVV10": {"on_each_member's_sign": {"agree": 2, "disagree": 0}, "on_each_pair's_order": {"agree": 1, "disagree": 0}, "mean_difference": 0.075, "mean_absolute_difference_as_percent_of_the_mean_size": 9.0, "mean_absolute_difference_in_changes_between_members_as_percent_of_their_mean_size": 8.5}, "rev-vdW-DF2 against r²SCAN+rVV10": {"on_each_member's_sign": {"agree": 2, "disagree": 0}, "on_each_pair's_order": {"agree": 1, "disagree": 0}, "mean_difference": 0.06, "mean_absolute_difference_as_percent_of_the_mean_size": 7.2, "mean_absolute_difference_in_changes_between_members_as_percent_of_their_mean_size": 6.8}, "RPBE against r²SCAN+rVV10": {"on_each_member's_sign": {"agree": 2, "disagree": 0}, "on_each_pair's_order": {"agree": 1, "disagree": 0}, "mean_difference": 0.43, "mean_absolute_difference_as_percent_of_the_mean_size": 51.5, "mean_absolute_difference_in_changes_between_members_as_percent_of_their_mean_size": 47.5}, "ωB97M-V on a cluster against r²SCAN+rVV10": {"on_each_member's_sign": {"agree": 2, "disagree": 0}, "on_each_pair's_order": {"agree": 1, "disagree": 0}, "mean_difference": 0.12, "mean_absolute_difference_as_percent_of_the_mean_size": 14.4, "mean_absolute_difference_in_changes_between_members_as_percent_of_their_mean_size": 20.3}}}, {"quantity": "the reaction energy, in eV", "methods_and_checks": ["Plane-wave PAW DFT on slabs in VASP 6.6.1, with no zero-point terms. A learned potential proposed the structures, r²SCAN+rVV10 converged them, and any other method is a single point on those. Where 17 saddles from the same search were set against experiments, mostly for small molecules on silicon and metals, r²SCAN+rVV10's energy from the gas was off by 0.38 eV on average (70% of their mean size), and too low in 16. Against seven measured activation energies of eliminations from silanes, halodisilanes and germanes in the gas, r²SCAN+rVV10 with zero-point terms was off by 0.18 eV on average (8%), and missed our mark on the changes between like reactions (0.28 eV off, or about 100% of their mean size). On those molecules ωB97M-V (7%) and CCSD(T) (5%) met our marks. The highest step of one atom's removal didn't predict the measured activation energies of eight whole etches of Si and SiO₂, and missed our mark. Three of those, all by halogens or their atoms, had a stage for which no path to a stable product was found, and the other five were off by 0.8 eV on average (about 80%). These checks, and any counts of repeated searches, are from calculations in our DFT code, another code. The quickest 26 of 28 steps that were searched afresh in both codes had the same sort of outcome, though in one a search found only a part of the path. Their r²SCAN+rVV10 barriers and other energies differed by a mean 0.018 eV (under 2%), and by at most 0.05 eV but for two reaction energies (0.13 and 0.28 eV), whose searches probably found different products. The other 2 weren't compared. RPBE has no dispersion term, so can put a state that dispersion binds, as it does a large adsorbed molecule, far too high. The methods' agreement is therefore also counted without it. A value “on a cluster” is a hybrid's on the slab, corrected to the named method on a cluster that is cut from it, and so isn't independent of that hybrid's. A relay comes back unchanged, so it can't change this energy. Any differences here only show which forms of the surface and the product each case's search found."], "members": [{"member": "H₂O", "r²SCAN+rVV10": -1.15, "HSE06-D3(BJ)": -0.9, "rev-vdW-DF2": -0.96, "RPBE": -1.33, "ωB97M-V on a cluster": -1.09}, {"member": "none", "r²SCAN+rVV10": -1.15, "HSE06-D3(BJ)": -0.89, "rev-vdW-DF2": -0.97, "RPBE": -1.34, "ωB97M-V on a cluster": -1.08}], "agreement": {"margin": 0.03, "all methods but RPBE and ωB97M-V on a cluster": {"on_each_member's_sign": {"agree": 2, "disagree": 0}, "on_each_pair's_order": {"agree": 0, "disagree": 0, "too_close_to_tell": 1}}, "all methods": {"on_each_member's_sign": {"agree": 2, "disagree": 0}, "on_each_pair's_order": {"agree": 0, "disagree": 0, "too_close_to_tell": 1}}, "HSE06-D3(BJ) against r²SCAN+rVV10": {"on_each_member's_sign": {"agree": 2, "disagree": 0}, "on_each_pair's_order": {"agree": 0, "disagree": 0, "too_close_to_tell": 1}, "mean_difference": 0.255, "mean_absolute_difference_as_percent_of_the_mean_size": 22.2, "mean_absolute_difference_in_changes_between_members_as_percent_of_their_mean_size": null}, "rev-vdW-DF2 against r²SCAN+rVV10": {"on_each_member's_sign": {"agree": 2, "disagree": 0}, "on_each_pair's_order": {"agree": 0, "disagree": 0, "too_close_to_tell": 1}, "mean_difference": 0.185, "mean_absolute_difference_as_percent_of_the_mean_size": 16.1, "mean_absolute_difference_in_changes_between_members_as_percent_of_their_mean_size": null}, "RPBE against r²SCAN+rVV10": {"on_each_member's_sign": {"agree": 2, "disagree": 0}, "on_each_pair's_order": {"agree": 0, "disagree": 0, "too_close_to_tell": 1}, "mean_difference": -0.185, "mean_absolute_difference_as_percent_of_the_mean_size": 16.1, "mean_absolute_difference_in_changes_between_members_as_percent_of_their_mean_size": null}, "ωB97M-V on a cluster against r²SCAN+rVV10": {"on_each_member's_sign": {"agree": 2, "disagree": 0}, "on_each_pair's_order": {"agree": 0, "disagree": 0, "too_close_to_tell": 1}, "mean_difference": 0.065, "mean_absolute_difference_as_percent_of_the_mean_size": 5.7, "mean_absolute_difference_in_changes_between_members_as_percent_of_their_mean_size": null}}}]}